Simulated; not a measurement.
{"formula": "Ca3PtSn3", "space_group": "C2/m", "property": "Mössbauer parameters", "of": {"nucleus": "119Sn"}, "method": {"name": "r²SCAN", "program": "dft", "known_error": "In our tests its isomer shifts missed 27 measured ones by 0.12 mm/s on average, and its splittings were typically a quarter off, and too large for tin(II)."}, "notes": ["The parameters are for atoms at rest. Velocities are for the γ ray of 23.87 keV. The splitting has the sign of eQVzz, for the excited level's tabulated quadrupole moment Q of −132 mb (Stone, IAEA, INDC(NDS)-0833, 2021). A site's number counts its element's sites in the structure's order.", "The isomer shift is against CaSnO₃ or SnO₂, from the density at the nucleus by a straight line that is fitted to the measured shifts of 27 sites. How well it ranks similar crystals hasn't been tested.", "Spin–orbit coupling is left out, which can move the gradients at and beside Pt and Sn. In our tests it moved some heavy elements' by next to nothing, and Bi's in Bi₂Se₃ by over half.", "Where the asymmetry is near 1, the signs and Vzz's axis say little."], "structure": {"cell": {"a": 11.208, "b": 4.667, "c": 15.228, "beta": 109.36}, "sites": [["Ca", "4i", 0.0285, 0, 0.3842], ["Ca", "4i", 0.097, 0, 0.9197], ["Ca", "4i", 0.2399, 0, 0.2378], ["Pt", "4i", 0.2533, 0, 0.61], ["Sn", "4i", 0.3524, 0, 0.4621], ["Sn", "4i", 0.3825, 0, 0.9222], ["Sn", "4i", 0.4681, 0, 0.7614]], "relaxed_in": "r²SCAN", "starting_structure": "a calculated one from the Alexandria database"}, "values": {"sites": {"Sn1": {"isomer_shift_mm_per_s": 1.87, "quadrupole_splitting_mm_per_s": -1.35, "Vzz_1e21_V_per_m2": 14.9, "asymmetry": 0.76, "Vzz_axis": "at 78° to its shortest bond (to Pt)"}, "Sn2": {"isomer_shift_mm_per_s": 1.98, "quadrupole_splitting_mm_per_s": -1.32, "Vzz_1e21_V_per_m2": 14.2, "asymmetry": 0.88, "Vzz_axis": "at 28° to its shortest bond (to Sn)"}, "Sn3": {"isomer_shift_mm_per_s": 1.9, "quadrupole_splitting_mm_per_s": -1.37, "Vzz_1e21_V_per_m2": 16.5, "asymmetry": 0.15, "Vzz_axis": "towards a neighbouring Sn"}}, "mean_isomer_shift_mm_per_s": 1.92}, "ground_state": {"method": "r²SCAN", "program": "dft", "energy_above_hull_meV_per_atom": 0, "magnetic_order": "none"}, "notes_on_the_results": {"notes": ["By Löwdin's projections, Sn1's valence shell holds 1.45 s and 2.96 p electrons, of which the p orbital along the axis of Vzz holds 0.87 electrons, and the two across it 1.05 each on average; Sn2's valence shell holds 1.42 s and 3.19 p electrons, of which the p orbital along the axis of Vzz holds 0.87 electrons, and the two across it 1.16 each on average; Sn3's valence shell holds 1.43 s and 3.25 p electrons, of which the p orbital along the axis of Vzz holds 0.88 electrons, and the two across it 1.19 each on average. These counts move charge from anions to cations, so they compare only between sites with like neighbours, and to about 0.03 electron. In our tests such counts followed large changes of a gradient, but not always those of about 10%. In a few test crystals an s electron was worth about +3.6 mm/s of shift, and a p electron −0.4."]}, "run_times": {"this_property": ["r²SCAN single point with electric field gradients, 2 runs (14 atoms): 19 s (288 k-points) and 29 s (540 k-points) on 16 vCPUs (AMD EPYC).", "r²SCAN single point (14 atoms, 288 k-points): 26 s on 16 vCPUs (AMD EPYC).", "Together these used 20 vCPU-minutes."]}}